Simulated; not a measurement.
{"formula": "Bi2SF4", "space_group": "P4_2/mnm", "property": "electric field gradients and quadrupole couplings", "method": {"name": "r²SCAN", "program": "dft", "known_error": "In our tests on 74 crystals, 83 quadrupole couplings of various elements lay typically 10% from the measured ones, and within 25% four times in five, though small ones can be far off."}, "notes": ["The gradients are for atoms at rest. Vzz is the tensor's principal value of largest size. A coupling is the size of eQVzz/h, for the isotope's tabulated quadrupole moment Q (Stone, IAEA, INDC(NDS)-0833, 2021, and for Bi arXiv:2503.19488). The gradients are calculated with harder PAW data than usual, which can change the gradients at elements other than Bi by about a tenth.", "Spin–orbit coupling is left out, which can move the gradients at and beside Bi. In our tests it moved some heavy elements' by next to nothing, and Bi's in Bi₂Se₃ by over half.", "The remaining notes are on the crystal's structure and ground state.", "Without spin–orbit coupling, the gap in r²SCAN of a compound of Pb, Bi or Po can be far wider than the real one, as it is in PbTe and Bi₂Te₃.", "With spin–orbit coupling a gap in r²SCAN is usually too narrow, so it needn't be nearer the real one than the gap without."], "structure": {"cell": {"a": 7.305, "c": 3.895}, "sites": [["Bi", "4f", 0.2839, 0.2839, 0], ["S", "2a", 0, 0, 0], ["F", "8i", 0.1642, 0.5899, 0]], "relaxed_in": "r²SCAN", "starting_structure": "a calculated one from the Alexandria database"}, "values": {"sites": {"Bi": {"Vzz_1e21_V_per_m2": -31.4, "asymmetry": 0.75, "Vzz_axis": "at right angles to c", "isotope": "209Bi", "quadrupole_coupling_size_MHz": 321, "highest_NQR_line_MHz": 51.0}, "S": {"Vzz_1e21_V_per_m2": -1.54, "asymmetry": 0.1, "isotope": "33S", "quadrupole_coupling_size_MHz": 2.58, "highest_NQR_line_MHz": 1.29}, "F": {"Vzz_1e21_V_per_m2": -7.15, "asymmetry": 0.29}}}, "ground_state": {"method": "r²SCAN", "program": "dft", "energy_above_hull_meV_per_atom": 52, "magnetic_order": "none"}, "notes_on_the_results": {"notes": ["By Löwdin's projections, Bi's p orbital along the axis of Vzz holds 0.61 electrons, and the two across it 0.44 each on average. These counts move charge from anions to cations, so they compare only between sites with like neighbours, and to about 0.03 electron. In our tests an imbalance of under 0.2 electron followed the gradient poorly."]}, "run_times": {"this_property": ["r²SCAN single point with electric field gradients (14 atoms, 180 k-points, 800 eV cutoff): 25 s on 4 vCPUs (AMD EPYC).", "r²SCAN single point (14 atoms, 180 k-points): 12 s on 4 vCPUs (AMD EPYC).", "Together these used 2.5 vCPU-minutes."]}}